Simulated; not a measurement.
{"formula": "Mg2ZnP2", "space_group": "P3m1", "property": "orbital make-up of the electronic states", "method": {"name": "r²SCAN, with Löwdin's projections of the states", "program": "our DFT code", "known_error": "In our tests on 61 crystals, our DFT code and VASP agreed within 0.05 eV on a centre and 1 point on a share nine times in ten, but another choice of orbitals often changes a share by 10 to 60% of itself, and typically moves a centre by 0.1 eV, or by 0.3 for an early metal's d and 0.7 for a metal's p."}, "notes": ["Our DFT code projects the states on free atoms' orbitals, made orthogonal by Löwdin's method, and our own script averages over energy, so counts and shares are approximate.", "A shell's centre is the mean energy of the middle 80% of its filled states, over all its element's atoms, and its marks are the means around their 10% and 90% points. Its count includes its share of the bonds, so a formally empty shell has one too.", "In our tests against measurement (in arXiv:1505.05245 and arXiv:2007.11150), r²SCAN put the d states of Zn and Cd 1.6 to 3.2 eV too high.", "Energies are from the valence-band top, and states are counted down to −17 eV. A shell may have gaps between its marks, so its centre is a mean and needn't be a level. Weight in a distant band can pull a mark far out, and the centre too.", "The shares of the highest filled and the lowest empty state are means over any states that are degenerate with them. Those within 0.3 eV can differ, since a flatter band nearby can outweigh that state.", "The remaining notes are on the crystal's structure and ground state.", "The gap in r²SCAN is typically 20 to 30% too narrow, by our tests."], "caution": "Some of these results are doubtful; see the notes after them.", "values": {"filled_shells": {"Zn 3d": {"electrons_per_atom": 10.0, "centre_eV": -7.18, "lower_mark_eV": -7.3, "upper_mark_eV": -6.8}, "P 3p": {"electrons_per_atom": 4.9, "centre_eV": -2.58, "lower_mark_eV": -5.1, "upper_mark_eV": -0.9}}, "shares_within_0.3_eV_of_the_valence_band_top_percent": {"P 3p": 94, "Zn 3d": 3, "the rest": 3}, "shares_within_0.3_eV_of_the_conduction_band_bottom_percent": {"P 3p": 11, "the rest": 88}, "shares_of_the_highest_filled_state_percent": {"P 3p": 95, "Zn 3d": 2, "the rest": 3}, "shares_of_the_lowest_empty_state_percent": {"P 3p": 7, "the rest": 93}}, "structure": {"cell": {"a": 4.015, "c": 6.551}, "sites": [["Mg", "1a", 0, 0, 0], ["Mg", "1b", "1/3", "2/3", 0.3596], ["Zn", "1c", "2/3", "1/3", 0.7272], ["P", "1a", 0, 0, 0.6099], ["P", "1c", "2/3", "1/3", 0.1335]], "relaxed_in": "r²SCAN", "starting_structure": "a calculated one from the Materials Project"}, "ground_state": {"method": "r²SCAN", "program": "our DFT code", "energy_above_hull_meV_per_atom": 15, "magnetic_order": "none"}, "notes_on_the_results": {"notes": ["The rest of the states lies in shells that aren't named, such as most elements' outer s, or in no orbital, as between the atoms. At the conduction-band bottom it is so large that the named shells are a poor description. Most metals' empty p shells aren't projected on, so their neighbours' counts and shares take in part of that weight."]}, "run_times": {"this_property": ["Our DFT code, r²SCAN single point with density of states (5 atoms, 196 k-points, 2,304-point k-mesh for the density of states): 20 s on 4 vCPUs (AMD EPYC)."]}}